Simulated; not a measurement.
{"title": "The residual resistivity of amorphous Ru35Zr65", "composition, at.%": {"Ru": 35.0, "Zr": 65.0}, "series": ["The residual resistivity of amorphous Ru–Zr"], "method": "The Kubo–Greenwood formula, summed by our own script on the levels and velocities of plane-wave PAW DFT in VASP 6.6.1, in r²SCAN, PBEsol and LDA, all on structures that PBEsol relaxed at 400 eV on 2×2×2 k-points. Each method has one self-consistent run on each cell, on 8 other inequivalent k-points, at 400 eV, with a Gaussian smearing of 0.1 eV and the PBE PAW datasets Zr_sv and Ru. The runs have no spin, and no moments were tried. A periodic cell conducts perfectly by itself, so each one's conductivity, as a mean over directions, was summed with an added scattering rate η of 0.1 to 0.5 eV (a Lorentzian's half width), and fitted to 1/(ρ + aη) + cη. The result is the cells' mean ρ, and the extrapolation is our own. The atoms are at rest, so it leaves out phonons, as well as grain boundaries, surfaces, spin–orbit coupling and localisation beyond the cell.", "structures found by": "Three glasses of 140 atoms in a cube were quenched on the learned potential PET-MAD-XS, which has no spin, with every mass set to 40 u. Each random packing was held at 4200 K for 4 ps, cooled to 1260 K at a fixed volume, in 20 ps, and then further at zero pressure. The learned potential PET-MAD relaxed its atoms, and PBEsol then relaxed those and its volume. That is a far faster quench than any real one, and a deposited film may be less dense, differently ordered, partly crystalline or of several phases.", "our tests": "We haven't tested the size of the glass's cell, or the speed of its quench.", "lab check": "This method missed its lab check on glasses. r²SCAN (or PBEsol, for one with moments) was off by a factor of 1.5 on average, where our limit for passing is 1.35, against the measured resistivities of 14 amorphous alloys of transition metals with Si, Al or N. It was too low for 12 of them, and sevenfold too low for the richest in Si. It also put two of Ti with Si in the wrong order, among three pairs that differ only in composition. All were of two elements, only one had N, and none had Cu, Ru, Rh, Ir, B, C, O or two transition metals.", "doubts": ["Some of these results are doubtful; see the notes after them."], "results": {"r²SCAN": {"the residual resistivity, in µΩ·cm": 152, "the same from each cell alone, µΩ·cm": [152, 157, 147], "the same from η of 0.2 to 0.6 eV, µΩ·cm": 152, "states at the Fermi level, per eV and atom": 0.85}, "PBEsol": {"the residual resistivity, in µΩ·cm": 140, "the same from each cell alone, µΩ·cm": [140, 143, 137], "the same from η of 0.2 to 0.6 eV, µΩ·cm": 141, "states at the Fermi level, per eV and atom": 0.94}, "LDA": {"the residual resistivity, in µΩ·cm": 137, "the same from each cell alone, µΩ·cm": [137, 140, 135], "the same from η of 0.2 to 0.6 eV, µΩ·cm": 138, "states at the Fermi level, per eV and atom": 0.95}}, "the methods' range, as % of their mean": 10, "each element's rough share of the states at the Fermi level within the atoms' spheres, in r²SCAN, %": {"Ru": 40, "Zr": 60}, "the relaxed cells, in PBEsol": {"density, g/cm³": 8.15, "shortest and typical distance from an atom of the first element to the nearest of the second, Å": {"Ru–Ru": [2.54, 2.97], "Ru–Zr": [2.43, 2.59], "Zr–Zr": [2.79, 3.03]}}, "the first cell": {"vectors, Å": [[13.926, 0.0, 0.0], [0.0, 13.926, 0.0], [0.0, 0.0, 13.926]], "atoms, Å": [["Zr", 6.67, 5.53, 11.92], ["Zr", 0.56, 6.86, 2.01], ["Zr", 11.34, 5.41, 7.59], ["Zr", 6.91, 11.41, 12.63], ["Zr", 4.6, 3.18, 6.76], ["Zr", 10.03, 7.25, 1.21], ["Zr", 2.81, 9.7, 10.06], ["Zr", 12.55, 12.65, 6.57], ["Zr", 0.12, 11.21, 10.72], ["Zr", 13.29, 6.76, 5.15], ["Zr", 7.78, 9.42, 1.23], ["Zr", 2.21, 2.04, 9.7], ["Zr", 1.59, 2.81, 6.73], ["Zr", 9.66, 13.63, 8.73], ["Zr", 0.38, 7.78, 10.27], ["Zr", 8.6, 5.98, 5.86], ["Zr", 5.52, 6.67, 8.92], ["Zr", 2.95, 8.93, 1.51], ["Zr", 8.27, 5.37, 8.96], ["Zr", 0.18, 0.08, 8.92], ["Zr", 10.17, 3.28, 9.55], ["Zr", 1.28, 11.88, 1.32], ["Zr", 8.8, 8.84, 4.23], ["Zr", 11.93, 8.37, 3.04], ["Zr", 11.41, 9.72, 13.92], ["Zr", 3.53, 11.63, 7.79], ["Zr", 7.42, 0.51, 0.09], ["Zr", 4.63, 13.72, 13.17], ["Zr", 8.01, 11.62, 3.71], ["Zr", 9.51, 1.08, 11.64], ["Zr", 11.4, 11.09, 4.07], ["Zr", 13.87, 4.3, 0.33], ["Zr", 6.63, 0.58, 10.83], ["Zr", 5.49, 9.07, 3.52], ["Zr", 8.73, 3.35, 13.71], ["Zr", 12.45, 6.64, 12.85], ["Zr", 3.14, 5.08, 0.54], ["Zr", 2.67, 7.45, 4.37], ["Zr", 5.48, 8.8, 11.61], ["Zr", 7.41, 6.81, 2.83], ["Zr", 3.12, 11.05, 12.84], ["Zr", 6.33, 0.27, 3.22], ["Zr", 2.59, 2.54, 12.79], ["Zr", 4.98, 11.93, 10.48], ["Zr", 0.57, 9.14, 13.28], ["Zr", 4.19, 1.83, 1.68], ["Zr", 1.54, 12.18, 5.56], ["Zr", 10.54, 7.95, 9.72], ["Zr", 8.18, 0.13, 5.89], ["Zr", 3.47, 0.87, 5.04], ["Zr", 5.12, 12.12, 5.18], ["Zr", 6.92, 11.99, 8.13], ["Zr", 4.72, 0.49, 8.33], ["Zr", 12.22, 13.68, 11.95], ["Zr", 12.14, 12.73, 1.41], ["Zr", 0.78, 9.68, 3.83], ["Zr", 0.62, 5.74, 7.95], ["Zr", 9.61, 12.32, 13.67], ["Zr", 1.09, 0.74, 3.15], ["Zr", 5.47, 7.28, 0.41], ["Zr", 5.7, 2.82, 12.93], ["Zr", 13.82, 1.23, 0.31], ["Zr", 0.63, 4.75, 11.21], ["Zr", 13.88, 3.78, 3.52], ["Zr", 12.38, 10.06, 8.46], ["Zr", 12.08, 0.92, 3.99], ["Zr", 9.52, 11.23, 6.48], ["Zr", 1.34, 8.93, 7.08], ["Zr", 9.77, 5.58, 11.64], ["Zr", 8.71, 8.46, 12.37], ["Zr", 9.37, 0.13, 2.48], ["Zr", 13.27, 3.2, 9.04], ["Zr", 7.36, 2.25, 8.24], ["Zr", 5.47, 5.62, 4.67], ["Zr", 11.82, 3.2, 12.27], ["Zr", 3.48, 5.88, 6.92], ["Zr", 4.97, 3.59, 9.94], ["Zr", 11.39, 2.76, 1.69], ["Zr", 7.42, 3.11, 5.0], ["Zr", 11.36, 1.67, 6.95], ["Zr", 6.08, 4.36, 1.78], ["Zr", 4.67, 11.83, 1.86], ["Zr", 7.89, 8.8, 7.86], ["Zr", 1.52, 13.61, 12.16], ["Zr", 11.15, 4.1, 4.8], ["Zr", 9.15, 4.55, 2.67], ["Zr", 10.83, 8.4, 6.28], ["Zr", 10.66, 10.99, 11.15], ["Zr", 4.59, 9.03, 6.64], ["Zr", 3.44, 6.21, 11.34], ["Zr", 3.03, 4.11, 3.68], ["Ru", 5.84, 0.81, 5.96], ["Ru", 1.77, 2.94, 1.59], ["Ru", 2.52, 0.15, 0.73], ["Ru", 5.18, 2.71, 3.88], ["Ru", 5.37, 9.45, 9.12], ["Ru", 0.14, 2.0, 11.57], ["Ru", 9.71, 2.05, 4.27], ["Ru", 13.71, 12.38, 3.62], ["Ru", 11.7, 1.31, 9.8], ["Ru", 6.51, 4.77, 7.12], ["Ru", 12.8, 7.63, 7.81], ["Ru", 0.08, 0.88, 5.74], ["Ru", 3.01, 7.58, 8.72], ["Ru", 4.21, 6.58, 2.47], ["Ru", 12.41, 8.96, 11.52], ["Ru", 4.1, 1.07, 11.02], ["Ru", 8.53, 12.65, 10.89], ["Ru", 6.56, 7.55, 5.94], ["Ru", 13.16, 3.68, 6.32], ["Ru", 9.98, 10.68, 1.97], ["Ru", 1.24, 6.43, 13.26], ["Ru", 6.94, 10.42, 5.91], ["Ru", 7.86, 3.12, 11.15], ["Ru", 2.3, 0.14, 7.4], ["Ru", 7.67, 2.3, 2.13], ["Ru", 7.3, 12.06, 1.19], ["Ru", 3.08, 8.47, 12.66], ["Ru", 8.05, 6.16, 0.2], ["Ru", 2.94, 12.84, 3.39], ["Ru", 12.21, 5.48, 2.37], ["Ru", 2.63, 4.68, 9.26], ["Ru", 12.25, 5.82, 10.1], ["Ru", 2.56, 12.75, 9.95], ["Ru", 10.76, 4.9, 0.14], ["Ru", 13.4, 11.73, 13.17], ["Ru", 7.54, 7.51, 10.28], ["Ru", 10.43, 13.29, 5.17], ["Ru", 3.32, 10.17, 4.43], ["Ru", 13.32, 10.03, 1.7], ["Ru", 13.12, 9.97, 5.87], ["Ru", 9.69, 10.78, 8.88], ["Ru", 1.44, 5.25, 5.34], ["Ru", 0.83, 11.39, 8.13], ["Ru", 9.28, 3.44, 7.0], ["Ru", 7.7, 10.18, 10.39], ["Ru", 5.21, 9.94, 0.19], ["Ru", 10.37, 6.65, 4.18], ["Ru", 10.65, 0.78, 0.11], ["Ru", 12.04, 12.51, 9.26]]}, "notes_on_the_results": {"doubts": ["A relaxation stopped early, with forces of up to 0.10 eV/Å and pressures of up to 0.2 GPa."]}, "run_times": ["melting and quenching, on the learned potential PET-MAD-XS, 3 runs (140 atoms): 1,497 to 1,658 s each on 4 vCPUs (AMD EPYC).", "relaxations with the learned potential PET-MAD, and not DFT, 3 runs (140 atoms): 30 to 41 s each on 4 vCPUs (AMD EPYC).", "PBEsol relaxation, in VASP, 9 runs (140 atoms): 727 to 7,875 s each on 32 vCPUs (AMD EPYC, Intel Xeon).", "r²SCAN single point with optical matrix elements, in VASP, 3 runs (140 atoms): 2,775 to 3,756 s each on 32 vCPUs (AMD EPYC).", "PBEsol single point with optical matrix elements, in VASP, 3 runs (140 atoms): 1,682 to 3,477 s each on 32 vCPUs (AMD EPYC, Intel Xeon).", "LDA single point with optical matrix elements, in VASP, 3 runs (140 atoms): 1,863 to 3,323 s each on 32 vCPUs (AMD EPYC, Intel Xeon)."]}